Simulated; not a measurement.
{"formula": "Mn6Ni16P7", "space_group": "Fm-3m", "property": "vacancy", "of": {"defect": "Ni vacancy", "site": ["Ni", "32f", 0.1169, 0.1169, 0.1169], "charge": 0}, "method": {"name": "r²SCAN supercell, relaxed in a fixed cell", "program": "dft", "known_error": "In 25 pure metals the vacancy's energy was 0.3 eV from the measured one on average and up to 1.1 eV off; no alloy or metallic compound was checked, and of magnetic compounds only two oxides, whose O vacancies were 0.3 and 0.9 eV too high."}, "notes": ["It is in an antiferromagnetic supercell of 116 atoms that repeats every 10.9 Å.", "In the compound the chemical potential of Ni is at most its element's, and wherever it is lower, the vacancy costs less by as much.", "An element's sites are numbered in the order in which the structure lists them.", "The remaining notes are on the crystal's structure and ground state.", "r²SCAN can give a metal moments that are too large, or that the real one lacks, and can choose the wrong order."], "caution": "The crystal's structure or ground state is in some doubt; see the notes after the results.", "structure": {"cell": {"a": 10.914}, "sites": [["Mn", "24e", 0.3084, 0, 0], ["Ni", "32f", 0.1169, 0.1169, 0.1169], ["Ni", "32f", 0.3353, 0.3353, 0.3353], ["P", "4a", 0, 0, 0], ["P", "24d", 0, 0.25, 0.25]], "relaxed_in": "r²SCAN", "starting_structure": "a measured one from the Crystallography Open Database"}, "values": {"formation_energy_with_its_atom_put_in_its_element_eV": 0.83, "the_same_with_no_atom_moved_eV": 0.93, "element_as": "ferromagnetic fcc Ni (space group Fm-3m)", "change_of_net_moment_muB": 0.3}, "ground_state": {"method": "r²SCAN", "program": "dft", "energy_above_hull_meV_per_atom": 0, "magnetic_order": "antiferromagnetic"}, "notes_on_the_results": {"notes": ["Of the sites that DFT relaxed, the cheapest is Ni1.", "Relaxing moves the nearest atoms: 4 P by 0.03 Å inwards on average; 6 Ni by 0.03 Å inwards on average.", "A learned potential (PET-OMat) gave DFT its first guesses, and found no other low minimum by pushing the atoms around this vacancy. Also relaxed: Ni2, 0.09 eV higher (its largest move is Ni's 0.13 Å).", "The remaining notes are on the crystal's structure and ground state.", "In its magnetic order, a distortion strains the crystal by up to 0.3% and shifts atoms by up to 0.08 Å, which is averaged out in the structure that is given."]}, "run_times": {"this_property": ["Choice of a supercell: 2 s on 16 vCPUs (AMD EPYC).", "The learned potential PET-OMat, relaxations of a supercell with a vacancy (115 atoms, 2 defect positions): 67 s on 16 vCPUs (AMD EPYC).", "r²SCAN relaxation in a fixed cell, 3 runs (16 k-points, spin-polarised): from 3.5 min (115 atoms, 4 steps) to 4.5 min (116 atoms, 5 steps) on 16 vCPUs (AMD EPYC), summing to 12 min.", "r²SCAN single point, 4 runs (spin-polarised): from 35 s (58 atoms, 32 k-points) to 3.2 min (115 atoms, 16 k-points) on 16 vCPUs (AMD EPYC), summing to 8.6 min.", "r²SCAN single point, 2 runs (115 atoms, 147 k-points, spin-polarised): 12 to 18 min each on 32 vCPUs (Intel Xeon).", "Together these used 22 vCPU-hours.", "Its runs, timed or not, include those on the perfect crystal, but not any shared ones behind its element's energy."]}}